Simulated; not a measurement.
{"formula": "AgNi(SO4)2", "space_group": "P-1", "property": "altermagnetism and spin splitting", "method": {"name": "r²SCAN+U (U = 2.4 eV on Ni)", "program": "dft", "known_error": "Its classing of a given order agreed with a second analysis for all 137 antiferromagnets in our tests, so it is as sure as the calculated order and structure."}, "notes": ["In the calculated order, spins are parallel out to 4.63 Å, and opposed in all of the Ni–Ni pairs at 4.81 Å and in half at 4.88 Å. The real crystal's pattern can be another.", "The remaining notes are on the crystal's structure and ground state.", "In our tests on oxides of divalent Mn or Ni, the gap in r²SCAN with a U was mostly too narrow, by up to 1.8 eV.", "r²SCAN+U can choose the wrong magnetic order, or give one to a crystal that really has none."], "caution": "The crystal's structure or ground state is in some doubt; see the notes after the results.", "structure": {"cell": {"a": 4.805, "b": 8.268, "c": 8.412, "alpha": 114.94, "beta": 96.77, "gamma": 91.2}, "sites": [["Ag", "2i", 0.1608, 0.2052, 0.0074], ["Ni", "2i", 0.2219, 0.7236, 0.4522], ["S", "2i", 0.2369, 0.028, 0.306], ["S", "2i", 0.3283, 0.5335, 0.742], ["O", "2i", 0.0239, 0.4976, 0.745], ["O", "2i", 0.0943, 0.1877, 0.3985], ["O", "2i", 0.0984, 0.8644, 0.3033], ["O", "2i", 0.1979, 0.9889, 0.1095], ["O", "2i", 0.3696, 0.6192, 0.6258], ["O", "2i", 0.4392, 0.6613, 0.9298], ["O", "2i", 0.4616, 0.9509, 0.6339], ["O", "2i", 0.47, 0.3676, 0.6956]], "relaxed_in": "r²SCAN+U (U = 2.4 eV on Ni)", "starting_structure": "a calculated one from the Alexandria database"}, "values": {"is_altermagnet": false, "largest_spin_moment_within_a_sphere_μB": 1.72}, "ground_state": {"method": "r²SCAN+U", "program": "dft", "energy_above_hull_meV_per_atom": 44, "magnetic_order": "antiferromagnetic"}, "notes_on_the_results": {"notes": ["It isn't an altermagnet, since a translation takes one spin's atoms to the other's, which makes the two spins' bands the same at every k-point. None of the orders that were searched is one.", "The remaining notes are on the crystal's structure and ground state.", "The crystal's relaxation began in space group R-3 with 12 atoms in the primitive cell, and didn't keep that symmetry.", "The crystal lies 44 meV per atom above another structure of this formula, one from our own calculations in space group P-1 too but with its atoms arranged differently.", "Against the structure on which the magnetic orders were first compared, the lowest one's relaxation shifts atoms by up to 0.64 Å."]}}